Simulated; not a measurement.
{"formula": "BaPd(IO3)4", "space_group": "P1", "property": "relaxed structure and ground state", "method": {"name": "r²SCAN+D3", "program": "dft", "in_general": "The crystal is relaxed with density functional theory in a plane-wave PAW code, using r²SCAN+D3, with spin. That is r²SCAN, a meta-GGA functional, with the D3(BJ) correction for dispersion forces. DFT starts from a learned potential's guess (PET-MAD or PET-OMat) where that lies near the starting structure, and from the starting structure too where the guess goes far. A few collinear magnetic orders are tried wherever a moment survives, and the relaxation keeps the starting symmetry unless such an order lowers it. All this is at 0 K, for perfectly ordered crystals, without zero-point energy, spin–orbit coupling or a Hubbard U. D3 adds an attraction between pairs of atoms, whose strength goes by their elements and their numbers of neighbours. It is used with Becke–Johnson damping and without its three-body term. D4 has one, but its pair terms differ too, since they depend on charges and have other fitted numbers. In the binding between layers, chains or molecules, that difference outweighed the triples in about half of 38 crystals that we compared. For some elements the pairs' strength can change abruptly with the number of neighbours, which put steps of up to 75 meV per atom in the energies of their measured crystals as we scaled the cells. Such steps turned up with Cr, Mn, Fe, Co, Ni, Ge, Mo, Tc, Ru, Pd, In, Sn, W, Re, Tl and Pb, though seldom with some of them."}, "notes": ["The dispersion term of r²SCAN+D3 can change abruptly with an atom's number of neighbours. As we scaled measured crystals' cells, this put steps of up to 2 meV per atom in the energies of some with Pd. We didn't check this crystal or its elements' references for such a step. One could make its cell and energy wrong."], "structure": {"cell": {"a": 5.722, "b": 7.296, "c": 8.045, "alpha": 105.5, "beta": 93.82, "gamma": 112.54}, "sites": [["Ba", "1a", 0.0041, 0.0011, -0.0038], ["Pd", "1a", 0.2105, 0.9973, 0.4761], ["I", "1a", 0.3004, 0.6867, 0.6857], ["I", "1a", 0.3124, 0.647, 0.1726], ["I", "1a", 0.6143, 0.3435, 0.847], ["I", "1a", 0.6815, 0.3107, 0.3428], ["O", "1a", 0.0341, 0.3968, 0.0991], ["O", "1a", 0.0706, 0.7734, 0.5907], ["O", "1a", 0.1078, 0.7923, 0.234], ["O", "1a", 0.163, 0.6861, 0.8835], ["O", "1a", 0.2846, 0.2065, 0.713], ["O", "1a", 0.3348, 0.2204, 0.3587], ["O", "1a", 0.4362, 0.6537, 0.3875], ["O", "1a", 0.4887, 0.3204, 0.0468], ["O", "1a", 0.5733, 0.9394, 0.7733], ["O", "1a", 0.6305, 0.6017, 0.8704], ["O", "1a", 0.6788, 0.062, 0.2222], ["O", "1a", 0.813, 0.3315, 0.562]], "relaxed_in": "r²SCAN+D3", "starting_structure": "a measured one from the Crystallography Open Database", "before_relaxation": {"space_group": "P1", "cell": {"a": 5.753, "b": 7.33, "c": 8.119, "alpha": 105.49, "beta": 94.39, "gamma": 112.42}, "sites": [["Ba", "1a", 0, 0, 0], ["Pd", "1a", 0.2128, 0.9973, 0.4757], ["I", "1a", 0.2985, 0.6913, 0.6889], ["I", "1a", 0.3077, 0.6441, 0.1756], ["I", "1a", 0.6072, 0.3428, 0.8489], ["I", "1a", 0.6821, 0.307, 0.3455], ["O", "1a", 0.0314, 0.3975, 0.0949], ["O", "1a", 0.0744, 0.7745, 0.5884], ["O", "1a", 0.1074, 0.7906, 0.2329], ["O", "1a", 0.1694, 0.6942, 0.8845], ["O", "1a", 0.2884, 0.212, 0.7066], ["O", "1a", 0.3424, 0.2166, 0.3568], ["O", "1a", 0.4244, 0.6466, 0.3865], ["O", "1a", 0.4844, 0.3097, 0.0453], ["O", "1a", 0.5784, 0.938, 0.7711], ["O", "1a", 0.6264, 0.6029, 0.8772], ["O", "1a", 0.6944, 0.0628, 0.227], ["O", "1a", 0.8134, 0.3406, 0.5641]]}}, "values": {"volume_Å3_per_atom": 16.31, "density_g_per_cm3": 5.34, "formation_energy_eV_per_atom": -0.756, "band_gap_eV": 2.35, "least_direct_gap_eV": 2.43, "magnetic_order": "none"}, "measured": ["Measured at an unlisted temperature: a = 5.753 Å, b = 7.330 Å, c = 8.119 Å, α = 105.49°, β = 94.39° and γ = 112.42° (Sun et al., Inorganic Chemistry, 2010; COD 4316840). The relaxed volume is 1.8% smaller. In the measured cell, the relaxed fractional coordinates put every atom within 0.09 Å of its measured place."], "notes_on_the_results": {"notes": ["Relaxed BaPd(IO₃)₄: space group P1, 18 atoms in the primitive cell, 16.31 Å³ per atom, 5.34 g/cm³", "Neighbours: Ba has 10 O at 2.72 to 3.36 Å [2 more O at 3.94 to 3.97 Å]. Pd has 4 O (2 at 2.00, 1 at 2.01 and 1 at 2.02 Å) [PdO₄ square, angles 86 to 94°]. I1, I2, I3 and I4 have 3 O at 1.80 to 1.87 Å [IO₃ trigonal pyramid]. O1, O4, O8, O9, O10 and O11 have 1 I at 1.81 to 1.83 Å and 1 Ba at 2.72 to 2.77 Å. O2, O5 and O6 have 1 I at 1.85 to 1.86 Å, 1 Pd at 2.00 to 2.02 Å (I–O–Pd 114 to 121°) and 1 Ba at 3.02 to 3.36 Å. O3 has 1 I at 1.87 Å, 1 Pd at 2.00 Å (I–O–Pd 117°) and 1 Ba at 2.90 Å. O7 and O12 have 1 I at 1.80 to 1.81 Å. The shortest Ba–Pd distance is 3.97 Å.", "Formation energy: −0.756 eV per atom, from bcc Ba (space group Im-3m), fcc Pd (space group Fm-3m, ferromagnetic in r²SCAN+D3, unlike the real metal; the moments lower it by about 10 meV per atom), solid I₂ (space group Cmce) and O₂ molecules.", "Magnetism: no moments survive from a start with parallel spins.", "Band gap (r²SCAN+D3): 2.35 eV, indirect, from the zone-boundary point k = (0, 0, 0.5) to the zone-boundary point k = (0.5, 0, −0.5). The least direct gap is 2.43 eV, at a point near k = (−0.43, 0.12, 0.48). Here k is in the reciprocal axes of the conventional cell."]}, "run_times": {"this_calculation": ["r²SCAN+D3 single point, 2 runs (18 atoms): 20 s (36 k-points, spin-polarised) and 32 s (140 k-points) on 16 vCPUs (Intel Xeon).", "r²SCAN+D3 relaxation (18 atoms, 36 k-points, 8 steps): 18 s on 16 vCPUs (AMD EPYC).", "r²SCAN+D3 single point with band energies, 2 runs (18 atoms, 36 k-points): 22 s (bands at 60 k-points) and 31 s (bands at 155 k-points) on 16 vCPUs (Intel Xeon).", "s-dftd3, D3 dispersion energies at several volumes (18 atoms): 1 s on 4 vCPUs (AMD EPYC).", "Together these used 33 vCPU-minutes."]}}